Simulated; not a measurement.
{"formula": "NdPt2", "space_group": "Fd-3m", "property": "Bader charges", "method": {"name": "r²SCAN, with Bader's analysis of the density", "program": "our DFT code", "known_error": "In our tests on ten compounds of lanthanides with 4f in the core, our DFT code's charge on the lanthanide was 0.03 to 0.08 e higher than VASP's, and no other element's differed by more."}, "notes": ["A Bader charge is not an oxidation state: in a salt it's usually smaller, and in an alloy it also counts how the atoms share the space.", "Our own script averages the atoms' charges, and gives any maximum of the density on a bond between two like atoms of a non-metal or metalloid to those atoms.", "Electrons between the atoms, as in an electride, count as an atom's unless the density has a maximum there.", "The values leave out spin–orbit coupling.", "The remaining notes are on the crystal's structure and ground state.", "Nd is calculated as trivalent, with its 4f electrons held in the core, so their moment and levels are left out. Its PAW file is pslibrary's, regenerated with an added f projector that was set by agreement with VASP.", "The ground state's values with spin–orbit coupling are our DFT code's without it, plus the changes that VASP finds in r²SCAN, since our DFT code can't add it with our PAW files that hold 4f electrons in the core."], "structure": {"origin_choice": 2, "cell": {"a": 7.757}, "sites": [["Nd", "8a", 0.125, 0.125, 0.125], ["Pt", "16d", 0.5, 0.5, 0.5]], "relaxed_in": "r²SCAN", "starting_structure": "a measured one from the Crystallography Open Database"}, "values": {"mean_charges_e": {"Nd": 1.59, "Pt": -0.8}, "mean_basin_volumes_Å3": {"Nd": 18.1, "Pt": 20.1}}, "ground_state": {"method": "r²SCAN", "program": "our DFT code", "energy_above_hull_meV_per_atom": 0, "magnetic_order_without_4f_moments": "none"}, "run_times": {"this_property": ["Our DFT code, r²SCAN single point with Bader charges (6 atoms, 9×9×9 k-mesh): 12 s on 4 vCPUs (AMD EPYC)."]}}